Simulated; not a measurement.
{"formula": "Nb4Cr2C3P3", "space_group": "C2/c", "property": "Bader charges", "method": {"name": "r²SCAN, with Bader's analysis of the density", "program": "our DFT code", "known_error": "In our tests on over 100 crystals, our DFT code's and VASP's mean charges of an element differed by 0.01 e in the median, and by about 0.3 e at most, in perchlorates, where our DFT code's match a calculation with all the electrons."}, "notes": ["A Bader charge is not an oxidation state: in a salt it's usually smaller, and in an alloy it also counts how the atoms share the space.", "Our own script averages the atoms' charges, and gives any maximum of the density on a bond between two like atoms of a non-metal or metalloid to those atoms.", "Electrons between the atoms, as in an electride, count as an atom's unless the density has a maximum there.", "The remaining notes are on the crystal's structure and ground state.", "r²SCAN puts the magnetic metals Cr, Fe and Co too low in energy beside many of their compounds, so one that has been made can seem unstable, most of all where that element is among its competing phases.", "r²SCAN can give a metal moments that are too large, or that the real one lacks, and can choose the wrong order."], "structure": {"cell": {"a": 9.681, "b": 5.588, "c": 11.882, "beta": 105.88}, "sites": [["Nb", "8f", 0.1172, 0.09, 0.1016], ["Nb", "8f", 0.219, 0.0806, 0.3986], ["Cr", "8f", 0.0483, 0.4175, 0.9004], ["C", "4c", 0.25, 0.25, 0], ["C", "8f", 0.0817, 0.2556, 0.4999], ["P", "4e", 0, 0.894, 0.25], ["P", "8f", 0.1542, 0.429, 0.2495]], "relaxed_in": "r²SCAN", "starting_structure": "a calculated one from the Open Quantum Materials Database"}, "values": {"mean_charges_e": {"Nb": 1.61, "Cr": 1.16, "C": -1.76, "P": -1.16}, "mean_basin_volumes_Å3": {"Nb": 11.9, "Cr": 9.1, "C": 11.7, "P": 18.0}}, "ground_state": {"method": "r²SCAN", "program": "our DFT code", "energy_above_hull_meV_per_atom": 65, "magnetic_order": "ferromagnetic"}, "run_times": {"this_property": ["Our DFT code, r²SCAN single point with Bader charges (24 atoms, 288 k-points, spin-polarised): 1.9 min on 16 vCPUs (Intel Xeon)."]}}